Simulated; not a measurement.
{"formula": "Bi4In2S9", "space_group": "P-3c1", "property": "self-trapping of a carrier as a small polaron", "of": {"carrier": "electron"}, "method": {"name": "r²SCAN+rVV10 supercell at one k-point, searched from several distortions in PBEsol, with the carrier's self-interaction avoided by taking its energy from an orbital of the distorted, neutral cell and its forces from a run with a twentieth of it", "program": "VASP 6.6.1, with our DFT code for the permittivities", "known_error": "In 34 cases in oxides and halides, of which only three were free holes, it agreed with measurement on whether a carrier traps itself."}, "notes": ["A starting distortion around a single atom was calculated for In and Bi, and for no other element.", "Only a few of the crystal's bonds and sites were distorted, so a trap elsewhere isn't ruled out.", "The values leave out spin–orbit coupling.", "The remaining notes are on the crystal's structure and ground state.", "The ground state's band edges weren't searched for again with spin–orbit coupling, so its gap with that may be too wide. The ground state's two gaps alone don't show whether spin–orbit coupling has inverted the bands.", "Without spin–orbit coupling, the gap in r²SCAN+rVV10 of a compound of Pb, Bi or Po can be far wider than the real one, as it is in PbTe and Bi₂Te₃.", "With spin–orbit coupling a gap in r²SCAN+rVV10 is usually too narrow, unless the bands are inverted, so it needn't be nearer the real one than the gap without."], "values": {"trapping_energy_eV": 0.0}, "structure": {"cell": {"a": 6.896, "c": 18.559}, "sites": [["Bi", "4d", "1/3", "2/3", 0.02], ["Bi", "4d", "1/3", "2/3", 0.3137], ["In", "4c", 0, 0, 0.1509], ["S", "6f", 0.2833, 0, 0.25], ["S", "12g", 0.0316, 0.348, 0.9142]], "relaxed_in": "r²SCAN+rVV10", "starting_structure": "a calculated one from the Alexandria database"}, "ground_state": {"method": "r²SCAN+rVV10", "program": "our DFT code", "energy_above_hull_meV_per_atom": 69, "magnetic_order": "none"}, "notes_on_the_results": {"notes": ["The supercell has 90 atoms, and its images lie 11.9 Å apart. In that cell, at one mean-value k-point, away from Γ, VASP relaxed six starting distortions with PBEsol, in which none bound the electron, and then the likeliest of them with r²SCAN+rVV10. In r²SCAN+rVV10, at that k-point, the undistorted cell's lowest empty orbital is 36% on S, 33% on In and 31% on Bi, counting only what lies within spheres about the atoms, which would miss much of it if it is s-like.", "No self-trapped electron was found. From the likeliest starting structure it spread too far to count as localised in both functionals, even when the forces that it exerts on the atoms were artificially increased. So the trapping energy is given as 0. A large polaron, wider than the cell, isn't ruled out."]}, "run_times": {"this_property": ["Our DFT code, r²SCAN single point (30 atoms, 36 k-points): 43 s on 4 vCPUs (Intel Xeon Platinum 8259CL).", "Our DFT code, r²SCAN single point (30 atoms, 72 k-points): 13 s on 16 vCPUs (AMD EPYC).", "Our DFT code, r²SCAN single point with band energies, 2 runs (30 atoms, 36 k-points): 11 s (bands at 4 k-points) and 26 s (bands at 48 k-points) on 16 vCPUs (AMD EPYC).", "Our DFT code, r²SCAN DFPT Γ-point phonons, permittivity and Born charges with their ground state (30 atoms, 36 k-points, further k-points of its own for the field's response): 11 s on one H100 GPU.", "pydefect, finite-size charge corrections, 3 runs: 3 s each on 4 vCPUs (Intel Xeon), summing to 9 s."]}}